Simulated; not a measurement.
{"formula": "ZnFeIrO6", "space_group": "P-31c", "property": "orbital make-up of the electronic states", "method": {"name": "r²SCAN+U (U = 2.5 eV on Fe), with Löwdin's projections of the states", "program": "our DFT code", "known_error": "In our tests on eleven compounds of Cr to Ni, VASP's U, which acts on other orbitals than our DFT code's, gave the d states 1 to 9 points more of the valence edge, in one made the lowest empty state another band's, and moved the d states' centre up by up to 0.4 eV and the anion's p down by up to 0.6 in the five where those were compared, while another choice of orbitals often changes a share by 10 to 60% of itself."}, "notes": ["Our DFT code projects the states on free atoms' orbitals, made orthogonal by Löwdin's method, and our own script averages over energy, so counts and shares are approximate.", "A shell's centre is the mean energy of the middle 80% of its filled states, over all its element's atoms, and its marks are the means around their 10% and 90% points. Its count includes its share of the bonds, so a formally empty shell has one too.", "What a shell has below the lowest energy that is counted, as in the 2s bands of N, O and F, is left out, so its count can be short.", "In our tests against measurement (in arXiv:1505.05245 and arXiv:2007.11150), r²SCAN put the d states of Zn and Cd 1.6 to 3.2 eV too high.", "Energies are from the valence-band top, and states are counted down to −12 eV, or −17 for Zn 3d. A shell may have gaps between its marks, so its centre is a mean and needn't be a level. Weight in a distant band can pull a mark far out, and the centre too.", "The U lowers the filled states of the shell that it acts on and raises the empty ones, so these figures depend on its size.", "The shares of the highest filled and the lowest empty state are means over any states that are degenerate with them. Those within 0.3 eV can differ, since a flatter band nearby can outweigh that state.", "The rest of the states lies in shells that aren't named, such as most elements' outer s, or in no orbital, as between the atoms. Most metals' empty p shells aren't projected on, so their neighbours' counts and shares take in part of that weight.", "These states are calculated without spin–orbit coupling, which would split Ir 5d.", "The remaining notes are on the crystal's structure and ground state.", "The magnetic orders were compared without spin–orbit coupling, which is strong on Ir, and can change which is lowest.", "r²SCAN+U can choose the wrong magnetic order, or give one to a crystal that really has none."], "caution": "The crystal's structure or ground state is in some doubt; see the notes after the results.", "structure": {"cell": {"a": 5.008, "c": 8.799}, "sites": [["Zn", "2b", 0, 0, 0], ["Fe", "2c", "1/3", "2/3", 0.25], ["Ir", "2d", "2/3", "1/3", 0.25], ["O", "12i", 0.0035, 0.3527, 0.6318]], "relaxed_in": "r²SCAN+U (U = 2.5 eV on Fe)", "starting_structure": "a calculated one from the Alexandria database"}, "values": {"filled_shells": {"Zn 3d": {"electrons_per_atom": 9.9, "centre_eV": -5.01, "lower_mark_eV": -6.2, "upper_mark_eV": -3.2}, "Fe 3d": {"electrons_per_atom": 5.6, "centre_eV": -6.03, "lower_mark_eV": -7.8, "upper_mark_eV": -2.2}, "Ir 5d": {"electrons_per_atom": 6.1, "centre_eV": -5.08, "lower_mark_eV": -7.5, "upper_mark_eV": -0.6}, "O 2p": {"electrons_per_atom": 4.9, "centre_eV": -3.54, "lower_mark_eV": -7.0, "upper_mark_eV": -0.9}}, "shares_within_0.3_eV_of_the_valence_band_top_percent": {"O 2p": 65, "Ir 5d": 26, "Fe 3d": 5, "Zn 3d": 2, "the rest": 3}, "shares_within_0.3_eV_of_the_conduction_band_bottom_percent": {"O 2p": 52, "Ir 5d": 30, "Fe 3d": 13, "Zn 3d": 1, "the rest": 4}, "shares_of_the_highest_filled_state_percent": {"O 2p": 69, "Ir 5d": 23, "Fe 3d": 4, "Zn 3d": 1, "the rest": 2}, "shares_of_the_lowest_empty_state_percent": {"O 2p": 44, "Ir 5d": 40, "Fe 3d": 8, "Zn 3d": 2, "the rest": 6}}, "ground_state": {"method": "r²SCAN+U", "program": "our DFT code", "energy_above_hull_meV_per_atom": 120, "magnetic_order": "antiferromagnetic", "kind_of_order_is_decided_in_this_method": false}, "notes_on_the_results": {"notes": ["The remaining notes are on the crystal's structure and ground state.", "The magnetic order is undecided, since the states that were compared may fill their orbitals differently.", "In its magnetic order, a distortion strains the crystal by up to 1.7% and shifts atoms by up to 0.08 Å, which is averaged out in the structure that is given.", "The electrons with a U may settle in several states, and this is the lowest that a search found in this cell.", "The ground state's band edges weren't searched for again with spin–orbit coupling, so its gap with that may be too wide.", "The crystal has moments on Ir, which has no U, and in our tests on such compounds so narrow a gap in r²SCAN+U was typically a seventh of HSE06's."]}, "run_times": {"this_property": ["Our DFT code, r²SCAN+U single point with density of states (36 atoms, 96 k-points, 539-point k-mesh for the density of states, spin-polarised): 4.8 min on 16 vCPUs (AMD EPYC)."]}}